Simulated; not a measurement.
{"formula": "Cs3KMn2Cl8", "space_group": "P-3m1", "property": "refractive index and optical absorption", "method": {"name": "r²SCAN+U+rVV10 by independent particles, moved to HSE06's gap, without excitons, local fields, phonons or spin–orbit coupling", "program": "dft", "known_error": "We have no test on magnets, and in our tests on 54 other crystals with direct gaps over 1.2 eV, it missed the refractive index measured below the gap by 3% on average."}, "notes": ["In a magnet one shift for all transitions is crude, and those within an ion's own shell, which colour many such crystals, are missing.", "The onsets share the error of HSE06's gap. We have no test on such salts of divalent manganese, and in our tests on ten ionic halides without moments, to which it gave 4 to 6 eV, HSE06 was 1.1 to 2.6 eV narrower than the measured band gap.", "The remaining notes are on the crystal's structure and ground state.", "In our tests on five chlorides and bromides, the gap in r²SCAN with a U was up to 1.5 eV too narrow.", "r²SCAN+U+rVV10 can choose the wrong magnetic order, or give one to a crystal that really has none."], "caution": "The crystal's structure or ground state is in some doubt; see the notes after the results.", "structure": {"cell": {"a": 7.47, "c": 9.747}, "sites": [["Cs", "1a", 0, 0, 0], ["Cs", "2d", "1/3", "2/3", 0.3821], ["K", "1b", 0, 0, 0.5], ["Mn", "2d", "1/3", "2/3", 0.8093], ["Cl", "2d", "1/3", "2/3", 0.0458], ["Cl", "6i", 0.1698, 0.8302, 0.6998]], "relaxed_in": "r²SCAN+U+rVV10 (U = 1.7 eV on Mn)", "starting_structure": "a calculated one from the Alexandria database"}, "values": {"refractive_index_at_long_wavelengths": 1.62, "electronic_permittivity": 2.61, "refractive_index_at_589_nm": 1.64, "refractive_index_at_589_nm_by_polarisation": {"across c": 1.62, "along c": 1.66}, "birefringence_at_long_wavelengths": 0.035, "birefringence_at_589_nm": 0.038, "abbe_number": 45, "onset_of_direct_absorption_at_1_per_μm_eV": 5.59, "onset_above_band_gap_eV": 0.18, "onset_of_direct_absorption_at_10_per_μm_eV": 6.79, "direct_absorption_at_589_nm_per_μm": 0, "efficiency_of_an_ideal_solar_cell_0.5_μm_thick_by_direct_absorption_percent": 0.0}, "ground_state": {"method": "r²SCAN+U+rVV10", "program": "dft", "energy_above_hull_meV_per_atom": 66, "magnetic_order": "antiferromagnetic", "kind_of_order_is_decided_in_this_method": false}, "notes_on_the_results": {"notes": ["Every transition is moved up by 0.76 eV, which makes the least direct gap 5.41 eV, as in HSE06. That is also its band gap.", "The transition across r²SCAN+U+rVV10's least direct gap, at Γ, is weak: its Kane energy 2|p|²/m is 0.86 eV, as a mean over polarisations (1.3 across c and 0.00 along c). That is summed over the 2 transitions within about 0.03 eV of the lowest. The first transition at that point whose mean Kane energy is 1 eV or more lies 1.45 eV higher.", "Some polarisation reaches 1 per μm at 5.48 eV, and at 5.68 eV all of them do, a spread of 0.20 eV. By axis, it is first reached at 5.48 eV across c and 5.68 eV along c.", "Up to 12 eV, the mean ε₂, smoothed by 0.1 eV, has peaks of 2.2 at 7.1 eV, 1.6 at 7.7 eV, 3.7 at 9.1 eV and 2.9 at 10.5 eV.", "The remaining notes are on the crystal's structure and ground state.", "The magnetic order is undecided, since the lowest states are too close to rank with confidence.", "The gap depends on the order: in r²SCAN+U+rVV10 and on the same k-points, another state, with a net moment of 10.0 μB per formula unit, has a gap that is 0.06 eV narrower."]}, "run_times": {"this_property": ["HSE06 single point with band energies (14 atoms, 18 k-points, bands at 2 k-points, spin-polarised): 53 s on 16 vCPUs (Intel Xeon).", "r²SCAN+U+rVV10 single point with independent-particle optics (14 atoms, 100 k-points, 152 bands, k·p interpolation between the k-points, spin-polarised): 40 s on 16 vCPUs (AMD EPYC).", "r²SCAN+U+rVV10 single point with independent-particle optics (14 atoms, 100 k-points, 1 k-point for the optics, 54 empty bands, spin-polarised): 71 s on 16 vCPUs (Intel Xeon).", "Together these used 44 vCPU-minutes."]}}